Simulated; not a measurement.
{"series": "A molecule breaks one of a surface atom's bonds (the etchant: HF; the proton's relay: H₂O; the surface: amorphous SiO₂ with 4.1 OH per nm²; the site: 2; the atom's bonds to the solid: 2; the kind of bond: an end group's)", "what_changes": "the atom's end groups", "about": "These values are gathered from the members' own records, and the series may have further members that aren't given here. A pair of members is compared in the methods that have both. The methods disagree on it if two put it in opposite orders, each by more than any stated margin, and it's otherwise too close to tell if one is within that margin. Signs are counted likewise. A percentage is null where the mean size is within the margin. Agreement between methods doesn't show that they're right.", "quantities": [{"quantity": "the largest rise on the whole way from the reactants to the products, any desorption included, in eV", "methods_and_checks": ["Plane-wave PAW DFT on slabs in the DFT code, with no zero-point terms. A learned potential proposed the structures, r²SCAN+rVV10 converged them, and any other method is a single point on those. Where 17 saddles from the same search were set against experiments, mostly for small molecules on silicon and metals, r²SCAN+rVV10's energy from the gas was off by 0.38 eV on average (70% of their mean size), and too low in 16. Against seven measured activation energies of eliminations from silanes, halodisilanes and germanes in the gas, r²SCAN+rVV10 with zero-point terms was off by 0.18 eV on average (8%), and missed our mark on the changes between like reactions (0.28 eV off, or about 100% of their mean size). On those molecules ωB97M-V (7%) and CCSD(T) (5%) met our marks. The highest step of one atom's removal didn't predict the measured activation energies of eight whole etches of Si and SiO₂, and missed our mark. Three of those, all by halogens or their atoms, had a stage for which no path to a stable product was found, and the other five were off by 0.8 eV on average (about 80%). RPBE has no dispersion term, so can put a state that dispersion binds, as it does a large adsorbed molecule, far too high. The methods' agreement is therefore also counted without it. A value “on a cluster” is a hybrid's on the slab, corrected to the named method on a cluster that is cut from it, and so isn't independent of that hybrid's."], "members": [{"member": "(OH)₂, bond to OH", "note": "Its own record lists a doubt. It includes the relay's own desorption.", "r²SCAN+rVV10": 1.18, "CCSD(T) on a cluster": 0.99, "HSE06-D3(BJ)": 1.24, "rev-vdW-DF2": 1.23, "RPBE": 1.05, "ωB97M-V": 1.04}, {"member": "F(OH), bond to OH", "note": "Its own record lists a doubt. It includes the relay's own desorption.", "r²SCAN+rVV10": 1.19, "CCSD(T) on a cluster": 1.0, "HSE06-D3(BJ)": 1.07, "rev-vdW-DF2": 1.05, "RPBE": 0.76, "ωB97M-V": 1.1}], "agreement": {"margin": 0.03, "all methods but CCSD(T) on a cluster and RPBE": {"on_each_member's_sign": {"agree": 2, "disagree": 0}, "on_each_pair's_order": {"agree": 0, "disagree": 1}}, "all methods": {"on_each_member's_sign": {"agree": 2, "disagree": 0}, "on_each_pair's_order": {"agree": 0, "disagree": 1}}, "HSE06-D3(BJ) against r²SCAN+rVV10": {"on_each_member's_sign": {"agree": 2, "disagree": 0}, "on_each_pair's_order": {"agree": 0, "disagree": 0, "too_close_to_tell": 1}, "mean_difference": -0.03, "mean_absolute_difference_as_percent_of_the_mean_size": 7.6, "mean_absolute_difference_in_changes_between_members_as_percent_of_their_mean_size": null}, "rev-vdW-DF2 against r²SCAN+rVV10": {"on_each_member's_sign": {"agree": 2, "disagree": 0}, "on_each_pair's_order": {"agree": 0, "disagree": 0, "too_close_to_tell": 1}, "mean_difference": -0.045, "mean_absolute_difference_as_percent_of_the_mean_size": 8.0, "mean_absolute_difference_in_changes_between_members_as_percent_of_their_mean_size": null}, "ωB97M-V against r²SCAN+rVV10": {"on_each_member's_sign": {"agree": 2, "disagree": 0}, "on_each_pair's_order": {"agree": 0, "disagree": 0, "too_close_to_tell": 1}, "mean_difference": -0.115, "mean_absolute_difference_as_percent_of_the_mean_size": 9.7, "mean_absolute_difference_in_changes_between_members_as_percent_of_their_mean_size": null}, "CCSD(T) on a cluster against r²SCAN+rVV10": {"on_each_member's_sign": {"agree": 2, "disagree": 0}, "on_each_pair's_order": {"agree": 0, "disagree": 0, "too_close_to_tell": 1}, "mean_difference": -0.19, "mean_absolute_difference_as_percent_of_the_mean_size": 16.0, "mean_absolute_difference_in_changes_between_members_as_percent_of_their_mean_size": null}, "RPBE against r²SCAN+rVV10": {"on_each_member's_sign": {"agree": 2, "disagree": 0}, "on_each_pair's_order": {"agree": 0, "disagree": 0, "too_close_to_tell": 1}, "mean_difference": -0.28, "mean_absolute_difference_as_percent_of_the_mean_size": 23.6, "mean_absolute_difference_in_changes_between_members_as_percent_of_their_mean_size": null}}}, {"quantity": "the adsorption energy, in eV", "methods_and_checks": ["Plane-wave PAW DFT on slabs in the DFT code, with no zero-point terms. A learned potential proposed the structures, r²SCAN+rVV10 converged them, and any other method is a single point on those. Where 17 saddles from the same search were set against experiments, mostly for small molecules on silicon and metals, r²SCAN+rVV10's energy from the gas was off by 0.38 eV on average (70% of their mean size), and too low in 16. Against seven measured activation energies of eliminations from silanes, halodisilanes and germanes in the gas, r²SCAN+rVV10 with zero-point terms was off by 0.18 eV on average (8%), and missed our mark on the changes between like reactions (0.28 eV off, or about 100% of their mean size). On those molecules ωB97M-V (7%) and CCSD(T) (5%) met our marks. The highest step of one atom's removal didn't predict the measured activation energies of eight whole etches of Si and SiO₂, and missed our mark. Three of those, all by halogens or their atoms, had a stage for which no path to a stable product was found, and the other five were off by 0.8 eV on average (about 80%). RPBE has no dispersion term, so can put a state that dispersion binds, as it does a large adsorbed molecule, far too high. The methods' agreement is therefore also counted without it. A value “on a cluster” is a hybrid's on the slab, corrected to the named method on a cluster that is cut from it, and so isn't independent of that hybrid's."], "members": [{"member": "(OH)₂, bond to OH", "note": "Its own record lists a doubt.", "r²SCAN+rVV10": -1.41, "CCSD(T) on a cluster": -1.23, "HSE06-D3(BJ)": -1.36, "rev-vdW-DF2": -1.37, "RPBE": -0.85, "ωB97M-V": -1.28}, {"member": "F(OH), bond to OH", "note": "Its own record lists a doubt.", "r²SCAN+rVV10": -1.43, "CCSD(T) on a cluster": -1.16, "HSE06-D3(BJ)": -1.21, "rev-vdW-DF2": -1.24, "RPBE": -0.53, "ωB97M-V": -1.22}], "agreement": {"margin": 0.03, "all methods but CCSD(T) on a cluster and RPBE": {"on_each_member's_sign": {"agree": 2, "disagree": 0}, "on_each_pair's_order": {"agree": 0, "disagree": 0, "too_close_to_tell": 1}}, "all methods": {"on_each_member's_sign": {"agree": 2, "disagree": 0}, "on_each_pair's_order": {"agree": 0, "disagree": 0, "too_close_to_tell": 1}}, "HSE06-D3(BJ) against r²SCAN+rVV10": {"on_each_member's_sign": {"agree": 2, "disagree": 0}, "on_each_pair's_order": {"agree": 0, "disagree": 0, "too_close_to_tell": 1}, "mean_difference": 0.135, "mean_absolute_difference_as_percent_of_the_mean_size": 9.5, "mean_absolute_difference_in_changes_between_members_as_percent_of_their_mean_size": null}, "rev-vdW-DF2 against r²SCAN+rVV10": {"on_each_member's_sign": {"agree": 2, "disagree": 0}, "on_each_pair's_order": {"agree": 0, "disagree": 0, "too_close_to_tell": 1}, "mean_difference": 0.115, "mean_absolute_difference_as_percent_of_the_mean_size": 8.1, "mean_absolute_difference_in_changes_between_members_as_percent_of_their_mean_size": null}, "ωB97M-V against r²SCAN+rVV10": {"on_each_member's_sign": {"agree": 2, "disagree": 0}, "on_each_pair's_order": {"agree": 0, "disagree": 0, "too_close_to_tell": 1}, "mean_difference": 0.17, "mean_absolute_difference_as_percent_of_the_mean_size": 12.0, "mean_absolute_difference_in_changes_between_members_as_percent_of_their_mean_size": null}, "CCSD(T) on a cluster against r²SCAN+rVV10": {"on_each_member's_sign": {"agree": 2, "disagree": 0}, "on_each_pair's_order": {"agree": 0, "disagree": 0, "too_close_to_tell": 1}, "mean_difference": 0.225, "mean_absolute_difference_as_percent_of_the_mean_size": 15.8, "mean_absolute_difference_in_changes_between_members_as_percent_of_their_mean_size": null}, "RPBE against r²SCAN+rVV10": {"on_each_member's_sign": {"agree": 2, "disagree": 0}, "on_each_pair's_order": {"agree": 0, "disagree": 0, "too_close_to_tell": 1}, "mean_difference": 0.73, "mean_absolute_difference_as_percent_of_the_mean_size": 51.4, "mean_absolute_difference_in_changes_between_members_as_percent_of_their_mean_size": null}}}, {"quantity": "the reaction energy, in eV", "methods_and_checks": ["Plane-wave PAW DFT on slabs in the DFT code, with no zero-point terms. A learned potential proposed the structures, r²SCAN+rVV10 converged them, and any other method is a single point on those. Where 17 saddles from the same search were set against experiments, mostly for small molecules on silicon and metals, r²SCAN+rVV10's energy from the gas was off by 0.38 eV on average (70% of their mean size), and too low in 16. Against seven measured activation energies of eliminations from silanes, halodisilanes and germanes in the gas, r²SCAN+rVV10 with zero-point terms was off by 0.18 eV on average (8%), and missed our mark on the changes between like reactions (0.28 eV off, or about 100% of their mean size). On those molecules ωB97M-V (7%) and CCSD(T) (5%) met our marks. The highest step of one atom's removal didn't predict the measured activation energies of eight whole etches of Si and SiO₂, and missed our mark. Three of those, all by halogens or their atoms, had a stage for which no path to a stable product was found, and the other five were off by 0.8 eV on average (about 80%). RPBE has no dispersion term, so can put a state that dispersion binds, as it does a large adsorbed molecule, far too high. The methods' agreement is therefore also counted without it. A value “on a cluster” is a hybrid's on the slab, corrected to the named method on a cluster that is cut from it, and so isn't independent of that hybrid's."], "members": [{"member": "(OH)₂, bond to OH", "note": "Its own record lists a doubt. It's to the lowest product found. The path's own is -0.24 eV in r²SCAN+rVV10.", "r²SCAN+rVV10": -0.31, "CCSD(T) on a cluster": -0.3, "HSE06-D3(BJ)": -0.27, "rev-vdW-DF2": -0.27, "RPBE": -0.41, "ωB97M-V": -0.29}, {"member": "F(OH), bond to OH", "note": "Its own record lists a doubt.", "r²SCAN+rVV10": -0.29, "CCSD(T) on a cluster": -0.28, "HSE06-D3(BJ)": -0.16, "rev-vdW-DF2": -0.2, "RPBE": -0.17, "ωB97M-V": -0.27}], "agreement": {"margin": 0.03, "all methods but CCSD(T) on a cluster and RPBE": {"on_each_member's_sign": {"agree": 2, "disagree": 0}, "on_each_pair's_order": {"agree": 0, "disagree": 0, "too_close_to_tell": 1}}, "all methods": {"on_each_member's_sign": {"agree": 2, "disagree": 0}, "on_each_pair's_order": {"agree": 0, "disagree": 0, "too_close_to_tell": 1}}, "HSE06-D3(BJ) against r²SCAN+rVV10": {"on_each_member's_sign": {"agree": 2, "disagree": 0}, "on_each_pair's_order": {"agree": 0, "disagree": 0, "too_close_to_tell": 1}, "mean_difference": 0.085, "mean_absolute_difference_as_percent_of_the_mean_size": 28.3, "mean_absolute_difference_in_changes_between_members_as_percent_of_their_mean_size": null}, "rev-vdW-DF2 against r²SCAN+rVV10": {"on_each_member's_sign": {"agree": 2, "disagree": 0}, "on_each_pair's_order": {"agree": 0, "disagree": 0, "too_close_to_tell": 1}, "mean_difference": 0.065, "mean_absolute_difference_as_percent_of_the_mean_size": 21.7, "mean_absolute_difference_in_changes_between_members_as_percent_of_their_mean_size": null}, "ωB97M-V against r²SCAN+rVV10": {"on_each_member's_sign": {"agree": 2, "disagree": 0}, "on_each_pair's_order": {"agree": 0, "disagree": 0, "too_close_to_tell": 1}, "mean_difference": 0.02, "mean_absolute_difference_as_percent_of_the_mean_size": 6.7, "mean_absolute_difference_in_changes_between_members_as_percent_of_their_mean_size": null}, "CCSD(T) on a cluster against r²SCAN+rVV10": {"on_each_member's_sign": {"agree": 2, "disagree": 0}, "on_each_pair's_order": {"agree": 0, "disagree": 0, "too_close_to_tell": 1}, "mean_difference": 0.01, "mean_absolute_difference_as_percent_of_the_mean_size": 3.3, "mean_absolute_difference_in_changes_between_members_as_percent_of_their_mean_size": null}, "RPBE against r²SCAN+rVV10": {"on_each_member's_sign": {"agree": 2, "disagree": 0}, "on_each_pair's_order": {"agree": 0, "disagree": 0, "too_close_to_tell": 1}, "mean_difference": 0.01, "mean_absolute_difference_as_percent_of_the_mean_size": 36.7, "mean_absolute_difference_in_changes_between_members_as_percent_of_their_mean_size": null}}}]}